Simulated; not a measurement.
{"formula": "TiNb4B6", "space_group": "Cmmm", "property": "electric field gradients and quadrupole couplings", "method": {"name": "r²SCAN", "program": "dft", "known_error": "In our tests on 74 crystals, 83 quadrupole couplings of various elements lay typically 10% from the measured ones, and within 25% four times in five, though small ones can be far off."}, "notes": ["The gradients are for atoms at rest. Vzz is the tensor's principal value of largest size. A coupling is the size of eQVzz/h, for the isotope's tabulated quadrupole moment Q (Stone, IAEA, INDC(NDS)-0833, 2021). A site's number counts its element's sites in the structure's order."], "caution": "Some of these results are doubtful; see the notes after them.", "structure": {"cell": {"a": 3.132, "b": 22.729, "c": 3.289}, "sites": [["Ti", "2a", 0, 0, 0], ["Nb", "4i", 0, 0.3869, 0], ["Nb", "4j", 0, 0.1938, 0.5], ["B", "4i", 0, 0.2722, 0], ["B", "4j", 0, 0.0797, 0.5], ["B", "4j", 0, 0.4616, 0.5]], "relaxed_in": "r²SCAN", "starting_structure": "a calculated one from the Open Quantum Materials Database"}, "values": {"sites": {"Ti": {"Vzz_1e21_V_per_m2": -2.22, "asymmetry": 0.72, "isotope": "49Ti", "quadrupole_coupling_size_MHz": 13.3, "highest_NQR_line_MHz": 2.69}, "Nb1": {"Vzz_1e21_V_per_m2": -2.66, "asymmetry": 0.8, "isotope": "93Nb", "quadrupole_coupling_size_MHz": 20.6, "highest_NQR_line_MHz": 3.25}, "Nb2": {"Vzz_1e21_V_per_m2": 2.41, "asymmetry": 0.92, "isotope": "93Nb", "quadrupole_coupling_size_MHz": 18.7, "highest_NQR_line_MHz": 2.88}, "B1": {"Vzz_1e21_V_per_m2": -0.26, "asymmetry": 0.7, "Vzz_axis": "along c", "isotope": "11B", "quadrupole_coupling_size_MHz": 0.251, "highest_NQR_line_MHz": 0.135}, "B2": {"Vzz_1e21_V_per_m2": -0.14, "asymmetry": 0.34, "Vzz_axis": "along c", "isotope": "11B", "quadrupole_coupling_size_MHz": 0.134, "highest_NQR_line_MHz": 0.068}, "B3": {"Vzz_1e21_V_per_m2": -0.33, "asymmetry": 0.83, "Vzz_axis": "along b (towards a neighbouring B)", "isotope": "11B", "quadrupole_coupling_size_MHz": 0.327, "highest_NQR_line_MHz": 0.181}}}, "ground_state": {"method": "r²SCAN", "program": "dft", "energy_above_hull_meV_per_atom": 14, "magnetic_order": "none"}, "notes_on_the_results": {"notes": ["By Löwdin's projections, B1's p orbital along the axis of Vzz holds 0.91 electrons, and the two across it 0.85 each on average; B2's p orbital along the axis of Vzz holds 0.92 electrons, and the two across it 0.86 each on average; B3's p orbital along the axis of Vzz holds 0.88 electrons, and the two across it 0.88 each on average. These counts move charge from anions to cations, so they compare only between sites with like neighbours, and to about 0.03 electron. In our tests an imbalance of under 0.2 electron followed the gradient poorly.", "At Ti, Nb1 and Nb2, a coarser mesh of k-points may change the gradient by up to a quarter, or by 0.04 × 10²¹ V/m² where it is small.", "Where the asymmetry is near 1, Vzz's sign and axis say little."]}, "run_times": {"this_property": ["r²SCAN single point with electric field gradients, 2 runs (11 atoms): 6 s (960 k-points) and 13 s (1,600 k-points) on 16 vCPUs (AMD EPYC).", "r²SCAN single point (11 atoms, 960 k-points): 12 s on 16 vCPUs (AMD EPYC).", "Together these used 8.3 vCPU-minutes."]}}